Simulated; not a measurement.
{"formula": "SrZn3Al4", "space_group": "P4/mmm", "property": "Bader charges", "method": {"name": "r²SCAN, with Bader's analysis of the density", "program": "our DFT code", "known_error": "In our tests on over 100 crystals, our DFT code's and VASP's mean charges of an element differed by 0.01 e in the median, and by about 0.3 e at most, in perchlorates, where our DFT code's match a calculation with all the electrons."}, "notes": ["Sites are numbered by element in the order of the structure's list, and are given only where an element's atoms differ by 0.05 e or more.", "A Bader charge is not an oxidation state: in a salt it's usually smaller, and in an alloy it also counts how the atoms share the space.", "Our own script averages the atoms' charges, and gives any maximum of the density on a bond between two like atoms of a non-metal or metalloid to those atoms.", "Electrons between the atoms, as in an electride, count as an atom's unless the density has a maximum there."], "values": {"mean_charges_e": {"Sr": 1.34, "Zn": -1.5, "Al": 0.79}, "charges_of_unlike_sites_e": {"Zn1": -1.99, "Zn2": -1.25}, "mean_basin_volumes_Å3": {"Sr": 18.8, "Zn": 24.9, "Al": 15.1}}, "structure": {"cell": {"a": 4.283, "c": 8.376}, "sites": [["Sr", "1a", 0, 0, 0], ["Zn", "1b", 0, 0, 0.5], ["Zn", "2h", 0.5, 0.5, 0.1492], ["Al", "4i", 0, 0.5, 0.326]], "relaxed_in": "r²SCAN", "starting_structure": "a calculated one from the Alexandria database"}, "ground_state": {"method": "r²SCAN", "program": "our DFT code", "energy_above_hull_meV_per_atom": 22, "magnetic_order": "none"}, "run_times": {"this_property": ["Our DFT code, r²SCAN single point with Bader charges (8 atoms, 576 k-points): 20 s on 4 vCPUs (AMD EPYC)."]}}